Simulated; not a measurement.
{"formula": "La6PtTe2", "space_group": "P-62m", "property": "magnetic moments under pressure", "method": {"name": "r²SCAN+rVV10, from cells of slightly less and more volume with the shape and atoms relaxed, at 0 K", "program": "dft", "known_error": "In our tests of r²SCAN on three strongly magnetic metals, the net moment's fall with pressure was within 12% of the measured one in two of them, but three times too small in YFe₂, and in 29 crystals whose d ln m/d ln V was 1 or more, another meta-GGA found no magnetic order in half, and typically differed by a factor of two in the rest."}, "notes": ["The values leave out spin–orbit coupling."], "caution": "Some of these results are doubtful; see the notes after them.", "values": {"log_moment_slope_with_log_volume": 8.94, "hydrostatic_bulk_modulus_GPa": 47.5}, "structure": {"cell": {"a": 8.841, "c": 4.1}, "sites": [["La", "3f", 0.4163, 0, 0], ["La", "3g", 0.7549, 0, 0.5], ["Pt", "1a", 0, 0, 0], ["Te", "2d", "1/3", "2/3", 0.5]], "relaxed_in": "r²SCAN+rVV10", "starting_structure": "a calculated one from the Alexandria database"}, "ground_state": {"method": "r²SCAN+rVV10", "program": "dft", "energy_above_hull_meV_per_atom": 19, "magnetic_order": "ferromagnetic", "kind_of_order_is_decided_in_this_method": false}, "notes_on_the_results": {"notes": ["With 2% less and more volume (steps of 0.02 in ln V), and the shape and atoms relaxed, in the same magnetic order, the pressure changes by +1.00 and −0.90 GPa, which is a bulk modulus of 47.5 GPa. Each 1% of volume changes a by 0.31% and c by 0.38%.", "The integral of the spin density's size, which is 0.24 μB per atom, changes by −15.61% when squeezed and by +20.13% when stretched, so d ln m/d ln V is 8.94. The net moment changes by +0.021 and −0.341 μB per formula unit.", "Its elastic constants didn't settle whether the structure is mechanically stable, and these results are for it with its symmetry kept.", "The remaining notes are on the crystal's structure and ground state.", "The magnetic order is undecided, since a rougher run with opposed spins, which are slight within the atomic spheres, ended near or below parallel spins and wasn't followed up. DFT often gives a metal weak moments that the real one lacks, so this one's may not be real.", "In its magnetic order, a distortion shifts atoms by up to 0.02 Å, which is averaged out in the structure that is given."]}, "run_times": {"this_property": ["r²SCAN+rVV10 relaxation in a fixed cell, 8 runs (9 atoms, 360 k-points, spin-polarised): from 3.2 min (3 steps) to 6.8 min (4 steps) on 16 vCPUs (AMD EPYC), summing to 40 min."]}}